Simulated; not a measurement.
{"step": "CN* → C* + N*", "covered_by": "O*, 12 in the cell, or 10.7 a nm²", "face": "Mo(110)", "about": "Part of a network of reactions for the thermal atomic layer deposition of Mo on itself. The slab was cut from the crystal at rev-vdW-DF2's lattice (a = 3.149 Å), and is 6.7 Å thick, with its lowest 50% of atoms held. In rev-vdW-DF2's tests of this slab with Cl, CO and an adatom, a finer k-mesh than the energies' moved an energy of adsorption by up to 0.03 eV (1.5%), a wider cell (where the site was the same) by 0.02 eV (0.8%), and more held layers by 0.02 eV (0.9%), where the percentages are of those energies' mean size. ", "method": "Plane-wave PAW DFT in our DFT code. rev-vdW-DF2 made the structures and vibrations, from starts that learned potentials proposed, and r²SCAN+rVV10, optB88-vdW and RPBE are single points on those structures. optB88-vdW is close kin to rev-vdW-DF2, so their agreement shows little. RPBE has no dispersion, so it binds large fragments too weakly, to the slab and to each other. A star marks what is adsorbed. Energies are electronic, with no zero-point energy unless they say so. PET-MAD ran with D3 dispersion. The slab is Mo64, with its lowest 32 atoms held, in a cell of 1.12 nm² by 22.5 Å, with a dipole correction. Its k-mesh is 2×2 shifted for structures and 3×3 for energies, which are extrapolated from a Gaussian smearing of 0.2 eV. Each energy had a search for lower electronic states. rev-vdW-DF2's also tested for a magnet, and the other methods have spin only where it found one. In a bond or a structure the slab's atoms are marked (s) and the layer's (l), and z is from the slab's highest atom under the layer alone. Atoms count as bonded within 1.22 times the sum of their covalent radii plus 0.1 Å, and hollows of different stacking aren't told apart. Wavenumbers are with the slab held still, so by the reduced mass the stretch of a bond to one of its atoms is too low, by up to about half where that atom is much the lighter. The layer is held still too, so the stretch of a heavy atom's bond to one of its light atoms can be several times too low. The layer's copies are spectators, and whatever the equation names is added to them. Every structure has that same count, which stay whole on the slab but are arranged anew, and its energy is taken against the layer alone, as its own search arranged it, which needn't be the lowest way. What is added can squeeze the spectators into the rest of a small cell, which can cost more than on a wide face at this coverage. Only a metal atom that is added, bare or in a complex, may bond to spectators, and not if one of its ligands is their like. Any other bond to one counts as another species, and so as another step. Whether such a layer would form, or last at a process's temperature, isn't tested here. Each reactant and product is at its lowest found, in a cell of its own with the whole layer.", "the_layer_alone_in_rev-vdW-DF2": {"copies_by_their_bonds": {"O to 3 Mo": 11, "O to 4 Mo": 1}}, "search": "The learned potential PET-MAD began 18 scans and 40 guesses with the bonds half made, tried tops in 64 further arrangements of the spectators, and refined the lowest. Another search began from a low pose of CN* that DFT had relaxed, and DFT also tried pulling that apart. DFT tried only the lowest few paths, and a lower one may exist. Moves between sites, of the spectators too, are taken to be faster than the step.", "known_errors": ["Against 15 barriers of small molecules on Ru, Rh, Ir and NiAl, derived from measurements (three are those of functionals that match molecular beams, one of them RPBE), the mean absolute error was 0.41 eV (46% of the mean size) in rev-vdW-DF2, 0.50 (55%) in r²SCAN+rVV10, 0.35 (39%) in optB88-vdW and 0.16 (18%) in RPBE. On average rev-vdW-DF2 put the 7 from the gas 0.56 eV (77%) too low, the 5 splittings on the surface 0.29 eV (31%) too low and the 3 recombinations 0.28 eV (22%) too high. In rev-vdW-DF2, 29 differences between them of over 0.2 eV (0.87 on average) were 58% off, and 86% had the right sign. So rev-vdW-DF2 missed our pass mark (0.2 eV and 25%, with differences under 50% off and 85% right in sign). RPBE met it. Trends between faces are barely tested. No measured case had a halogen, a precursor or a large ligand, or was on Mo or a silicide.", "That check is of clean faces. Among spectators only two values were checked, water's binding among O on Ru and CO's barrier to burning among O on Rh (with 0.44 of a layer, against the measured 0.5), and the mean absolute error was 0.18 eV (20% of the mean size) in rev-vdW-DF2, 0.33 (37%) in r²SCAN+rVV10, 0.18 (21%) in optB88-vdW and 0.27 (30%) in RPBE. These are too few for a pass.", "A lower arrangement may exist. A fragment that is no step's reactant has seldom had such a start.", "Of 161 random states and tops on covered faces, a search twice as long from another seed found one lower by over 0.1 eV for 29 (18%), by 1.12 eV at most, and only a higher one for 25. It found one for 1 of the 2 that had none.", "In 14 random cases with no spin in the narrower cells, VASP's r²SCAN+rVV10 gave the saddles' heights over their two ends within 0.008 eV of this program's on average (1.0% of their mean size), and 0.04 eV at worst."], "outcome": "The top is a saddle that was converged on DFT's forces, with a negative curvature along its mode. DFT relaxations from its two sides gave the structures before and after it. Those could stop at 0.05 eV/Å, so either may be a shelf and no true minimum.", "top_above_the_reactants_eV": {"covered": {"rev-vdW-DF2": 1.39, "r²SCAN+rVV10": 1.59, "optB88-vdW": 1.48, "RPBE": 1.74, "range": "0.35 eV, 23% of their mean size (0.20 eV without RPBE)"}, "clean": {"rev-vdW-DF2": 1.45, "r²SCAN+rVV10": 1.51, "optB88-vdW": 1.43, "RPBE": 1.41}}, "top_above_the_products_eV": {"covered": {"rev-vdW-DF2": 2.41, "r²SCAN+rVV10": 2.59, "optB88-vdW": 2.34, "RPBE": 2.4, "range": "0.25 eV, 10% of their mean size (0.25 eV without RPBE)"}, "clean": {"rev-vdW-DF2": 1.96, "r²SCAN+rVV10": 2.09, "optB88-vdW": 1.95, "RPBE": 1.84}}, "reaction_energy_eV": {"covered": {"rev-vdW-DF2": -1.02, "r²SCAN+rVV10": -1.0, "optB88-vdW": -0.85, "RPBE": -0.65, "range": "0.37 eV, 42% of their mean size (0.17 eV without RPBE)", "signs": "agree"}, "clean": {"rev-vdW-DF2": -0.51, "r²SCAN+rVV10": -0.58, "optB88-vdW": -0.52, "RPBE": -0.43}}, "rise_of_the_top_from_the_clean_face_eV": {"r²SCAN+rVV10": 0.88, "optB88-vdW": 0.91, "RPBE": 1.18, "signs": "agree"}, "rates": {"about": "By transition-state theory, at kT/h over the highest in free energy of the top and the two sides, with no tunnelling, diffusion or count of equivalent paths. Where two fragments meet, a constant is per site, and is to be multiplied by both coverages. The adsorbate's atoms vibrate harmonically on a rigid slab, with imaginary modes and those under 50 cm⁻¹ raised to that, which understates the entropy of what is loosely bound. They leave out the layer's own vibrations and the entropy of its arrangements.", "°C": [200, 300, 400], "forward": {"rev-vdW-DF2_zero_point_change_to_the_top_eV": -0.05, "rev-vdW-DF2_prefactor_over_the_top_at_300_°C_per_s": "6.4e+12", "log10_rate_constant_per_s": {"rev-vdW-DF2": [-1.4, 1.1, 2.8], "r²SCAN+rVV10": [-3.6, -0.7, 1.3], "optB88-vdW": [-2.4, 0.3, 2.2], "RPBE": [-5.2, -2.0, 0.2], "range": [3.8, 3.1, 2.6], "range_without_RPBE": [2.2, 1.8, 1.5]}}, "backward": {"rev-vdW-DF2_zero_point_change_to_the_top_eV": -0.03, "rev-vdW-DF2_prefactor_over_the_top_at_300_°C_per_s": "6.1e+12", "log10_rate_constant_per_s": {"rev-vdW-DF2": [-12.6, -8.1, -5.0], "r²SCAN+rVV10": [-14.5, -9.7, -6.4], "optB88-vdW": [-11.8, -7.5, -4.4], "RPBE": [-12.4, -8.0, -4.9], "range": [2.7, 2.2, 2.0], "range_without_RPBE": [2.7, 2.2, 2.0]}}}, "in_rev-vdW-DF2": {"apart": {"CN*": "C to 3 Mo; N to 3 Mo", "C*": "C to 5 Mo", "N*": "N to 5 Mo"}, "along_the_path": {"before": {"eV_against_the_top_on_the_structures_mesh": -0.74, "parting_C1–N2_Å": 1.3, "bonded": "C to 4 Mo; N to 2 Mo"}, "top": {"eV_against_the_top_on_the_structures_mesh": 0.0, "parting_C1–N2_Å": 1.75, "bonded": "C to 5 Mo; N to 3 Mo"}, "after": {"eV_against_the_top_on_the_structures_mesh": -1.41, "parting_C1–N2_Å": 2.63, "bonded": "C to 5 Mo; N to 3 Mo"}}, "at_the_top": {"bonds_to_the_slab_Å": {"C1–Mo(s)": [2.03, 2.06, 2.1, 2.12, 2.35], "N2–Mo(s)": [1.96, 2.02, 2.28]}, "own_bonds_Å": {"C1–N2": 1.75}, "bader_charge_e": -1.94, "bader_charges_e": {"C1": -0.98, "N2": -0.95}, "work_function_eV": {"the_layer_alone": 5.94, "with_it": 6.11}, "wavenumbers_cm-1": "407i 275 477 545 571 785", "to_the_nearest_spectators_Å": ["C1–O(l) 2.89", "C1–O(l) 2.95", "N2–O(l) 3.06"], "structure_Å": "C1 0.00 0.00 0.10; N2 1.49 0.45 0.90; Mo(s) -0.17 -0.09 -2.24; Mo(s) -0.98 -1.80 -0.05; Mo(s) -1.93 0.84 -0.12; Mo(s) 1.73 -1.14 -0.22; Mo(s) 0.54 1.95 -0.06; Mo(s) 3.36 1.27 -0.11; O(l) 0.74 -2.68 0.88; O(l) -1.32 2.50 0.95; O(l) 1.08 3.47 1.18"}}, "notes_on_the_results": {"doubts": ["The top, with the layer, moves an atom of the slab by about 0.77 Å, so it doesn't simply lie on the face as that was cut."]}, "run_times": ["a search for a fragment's layers with the learned potential PET-MAD (89 atoms): 1,288 s on 16 vCPUs (AMD EPYC).", "anneals by molecular dynamics, and relaxations with a learned potential, and not DFT (76 atoms): 125 s on one shared H100.", "relaxations with a learned potential, and not DFT (76 atoms): 2 s on one shared H100.", "rev-vdW-DF2 relaxation of a slab in our DFT code, 5 runs (76 atoms): 40 to 65 s each on 16 vCPUs (AMD EPYC).", "rev-vdW-DF2 single point on a slab in our DFT code, with a search for lower electronic states, 3 runs (76 to 78 atoms): 17 to 334 s each on 16 vCPUs (AMD EPYC).", "a search for a fragment's poses with the learned potential PET-MAD (66 atoms): 59 s on 16 vCPUs (AMD EPYC).", "a search for a step's saddles with the learned potential PET-MAD, 3 runs (66 to 78 atoms): 161 to 546 s each on 16 vCPUs (AMD EPYC).", "a search for a fragment's poses among spectators with the learned potential PET-MAD (78 atoms): 400 s on 16 vCPUs (Intel Xeon).", "rev-vdW-DF2 search for a saddle and its ends in our DFT code, with the learned potential PET-MAD choosing the steps, 3 runs (78 atoms): 513 to 689 s each on 16 vCPUs (AMD EPYC, Intel Xeon).", "r²SCAN+rVV10 single point on a slab in our DFT code, with a search for lower electronic states, 2 runs (76 to 78 atoms): 117 to 262 s each on 16 vCPUs (AMD EPYC, Intel Xeon).", "optB88-vdW single point on a slab in our DFT code, with a search for lower electronic states, 2 runs (76 to 78 atoms): 35 to 60 s each on 16 vCPUs (AMD EPYC).", "RPBE single point on a slab in our DFT code, with a search for lower electronic states, 2 runs (76 to 78 atoms): 31 to 146 s each on 16 vCPUs (AMD EPYC, Intel Xeon).", "rev-vdW-DF2 force constants of an adsorbate by finite differences in our DFT code (78 atoms): 185 s on 16 vCPUs (AMD EPYC)."]}